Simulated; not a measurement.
{"formula": "Ag4AuZn3", "space_group": "Pmm2", "property": "Bader charges", "method": {"name": "r²SCAN, with Bader's analysis of the density", "program": "our DFT code", "known_error": "In our tests on over 100 crystals, our DFT code's and VASP's mean charges of an element differed by 0.01 e in the median, and by about 0.3 e at most, in perchlorates, where our DFT code's match a calculation with all the electrons."}, "notes": ["Sites are numbered by element in the order of the structure's list, and are given only where an element's atoms differ by 0.05 e or more.", "A Bader charge is not an oxidation state: in a salt it's usually smaller, and in an alloy it also counts how the atoms share the space.", "Our own script averages the atoms' charges, and gives any maximum of the density on a bond between two like atoms of a non-metal or metalloid to those atoms.", "Electrons between the atoms, as in an electride, count as an atom's unless the density has a maximum there.", "The values leave out spin–orbit coupling."], "values": {"mean_charges_e": {"Ag": -0.08, "Au": -0.43, "Zn": 0.25}, "charges_of_unlike_sites_e": {"Ag1": -0.11, "Ag2": -0.18, "Ag3": -0.07, "Ag4": 0.05, "Zn1": 0.36, "Zn2": 0.2, "Zn3": 0.19}, "mean_basin_volumes_Å3": {"Ag": 17.3, "Au": 19.7, "Zn": 13.5}}, "structure": {"cell": {"a": 2.864, "b": 4.273, "c": 10.574}, "sites": [["Ag", "1a", 0, 0, 0], ["Ag", "1b", 0, 0.5, 0.3308], ["Ag", "1c", 0.5, 0, 0.4803], ["Ag", "1d", 0.5, 0.5, 0.8491], ["Au", "1a", 0, 0, 0.7257], ["Zn", "1b", 0, 0.5, 0.5869], ["Zn", "1c", 0.5, 0, 0.231], ["Zn", "1d", 0.5, 0.5, 0.0986]], "relaxed_in": "r²SCAN", "starting_structure": "a calculated one from the Alexandria database"}, "ground_state": {"method": "r²SCAN", "program": "our DFT code", "energy_above_hull_meV_per_atom": 41, "magnetic_order": "none"}, "run_times": {"this_property": ["Our DFT code, r²SCAN single point with Bader charges (8 atoms, 648 k-points): 72 s on 4 vCPUs (AMD EPYC)."]}}